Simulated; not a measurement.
{"formula": "LaScO3", "space_group": "Pnma", "property": "relaxed structure and ground state", "method": {"name": "r²SCAN+D4", "program": "dft", "in_general": "The crystal is relaxed with density functional theory in a plane-wave PAW code, using r²SCAN+D4, with spin. That is r²SCAN, a meta-GGA functional, with the D4 correction for dispersion forces. DFT starts from a learned potential's guess (PET-MAD or PET-OMat) where that lies near the starting structure, and from the starting structure too where the guess goes far. A few collinear magnetic orders are tried wherever a moment survives, and the relaxation keeps the starting symmetry unless such an order lowers it. All this is at 0 K, for perfectly ordered crystals, without zero-point energy, spin–orbit coupling or a Hubbard U. D4 adds an attraction between pairs of atoms, whose strength goes by their elements, their numbers of neighbours and their estimated charges, and a term for triples. For many elements the pairs' strength can change abruptly with the number of neighbours, which put steps of up to 40 meV per atom in the energies of their measured crystals as we scaled the cells. Such steps turned up with Be, Na, Mg, K, Ca, Cr, Mn, Fe, Co, Ni, Rb, Sr, Tc, Ru, Pd, In, Sn, Cs, Ba, Eu, Re, Os, Tl and Pb, though seldom with some of them. Smaller ones, of up to about 7 meV per atom, also turned up with some of the other elements, most often Mo and W."}, "values": {"volume_Å3_per_atom": 13.22, "density_g_per_cm3": 5.82, "formation_energy_eV_per_atom": -3.896, "band_gap_eV": 4.51, "least_direct_gap_eV": 4.51, "magnetic_order": "none"}, "structure": {"cell": {"a": 5.779, "b": 8.076, "c": 5.667}, "sites": [["La", "4c", 0.0436, 0.25, 0.4893], ["Sc", "4a", 0, 0, 0], ["O", "4c", 0.4682, 0.25, 0.5979], ["O", "8d", 0.2043, 0.552, 0.7044]], "relaxed_in": "r²SCAN+D4", "starting_structure": "a measured one from the Crystallography Open Database", "before_relaxation": {"space_group": "Pnma", "cell": {"a": 5.791, "b": 8.095, "c": 5.68}, "sites": [["La", "4c", 0.0428, 0.25, 0.49], ["Sc", "4a", 0, 0, 0], ["O", "4c", 0.4723, 0.25, 0.5968], ["O", "8d", 0.2042, 0.5521, 0.7073]]}}, "measured": ["Measured at an unlisted temperature: a = 5.791 Å, b = 8.095 Å and c = 5.680 Å (Liferovich and Mitchell, Journal of Solid State Chemistry 177, 2188, 2004; COD 1532823). The relaxed volume is 0.7% smaller. In the measured cell, the relaxed fractional coordinates put every atom within 0.03 Å of its measured place."], "notes_on_the_results": {"notes": ["Relaxed LaScO₃: space group Pnma, 20 atoms in the primitive cell, 13.22 Å³ per atom, 5.82 g/cm³", "Neighbours: La has 8 O at 2.38 to 2.88 Å [2 more O at 3.36 to 3.38 Å]. Sc has 6 O (2 at 2.09, 2 at 2.10 and 2 at 2.11 Å) [ScO₆ octahedron]. O1 has 2 Sc at 2.10 Å (148° apart) and 2 La at 2.38 and 2.53 Å. O2 has 2 Sc at 2.09 and 2.11 Å (149° apart) and 3 La (1 at 2.41, 1 at 2.70 and 1 at 2.88 Å). The shortest La–Sc distance is 3.32 Å and La–La 3.96 Å.", "Formation energy: −3.896 eV per atom, from double hcp La (space group P6_3/mmc), hcp Sc (space group P6_3/mmc, ferromagnetic in r²SCAN+D4, unlike the real metal; the moments lower it by about 40 meV per atom) and O₂ molecules.", "Magnetism: no moments survive from a start with parallel spins.", "Band gap (r²SCAN+D4): 4.51 eV, direct, at Γ."]}, "run_times": {"this_calculation": ["r²SCAN+D4 single point, 2 runs (20 atoms): 12 s (150 k-points) and 16 s (36 k-points, spin-polarised) on 4 vCPUs (AMD EPYC).", "r²SCAN+D4 relaxation (20 atoms, 36 k-points, 5 steps): 10 s on 4 vCPUs (AMD EPYC).", "r²SCAN+D4 single point with band energies (20 atoms, 36 k-points, bands at 72 k-points): 55 s on 16 vCPUs (Intel Xeon).", "r²SCAN+D4 single point with band energies, 2 runs (20 atoms, 36 k-points): 12 s (bands at 19 k-points) and 13 s (bands at 15 k-points) on 4 vCPUs (AMD EPYC).", "Together these used 19 vCPU-minutes."]}}